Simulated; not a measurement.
{"formula": "NaPF6·H2O", "space_group": "Pnna", "property": "phonon spectrum", "method": {"name": "harmonic phonons by finite displacements in r²SCAN", "program": "Our DFT code for the forces and phonopy 4.13 for the interpolation, with our own scripts for the force constants and sums", "known_error": "In our tests of r²SCAN, 11 of 136 crystals with a measured structure had an imaginary mode, and in 7 crystals whose lowest mode was at 20i to 73i cm⁻¹, VASP's lay within 9 cm⁻¹ of it."}, "notes": ["The LO–TO splitting is from Born charges and ε∞ found by perturbation theory in our DFT code with r²SCAN.", "The optical frequencies at Γ are without the shift of the longitudinal modes.", "The zone's boundary is listed only where a wave doubles the cell.", "A negative frequency is an imaginary one.", "Wavevectors q are in the reciprocal axes of the conventional cell.", "The remaining notes are on the crystal's structure and ground state.", "The gap of a halide in r²SCAN is typically 25 to 35% too narrow, by our tests."], "caution": "Some of these results are doubtful; see the notes after them.", "values": {"has_imaginary_modes": null, "highest_frequency_cm-1": 3798, "optical_frequencies_at_gamma_cm-1": [-12, 18, 31, 39, 41, 45, 48, 53, 54, 55, 55, 56, 62, 65, 72, 72, 76, 79, 84, 85, 88, 90, 103, 110, 120, 120, 122, 135, 136, 161, 171, 177, 179, 179, 185, 187, 189, 195, 206, 217, 228, 235, 235, 251, 254, 300, 301, 301, 303, 307, 310, 311, 314, 318, 322, 323, 323, 401, 404, 406, 430, 456, 459, 462, 462, 464, 465, 467, 467, 474, 475, 475, 478, 525, 526, 529, 529, 529, 531, 533, 540, 545, 546, 548, 549, 550, 552, 552, 556, 558, 560, 561, 566, 569, 575, 576, 579, 579, 580, 590, 623, 732, 733, 733, 734, 800, 802, 809, 810, 818, 819, 823, 828, 836, 851, 893, 909, 1631, 1636, 1637, 1638, 3709, 3709, 3710, 3712, 3785, 3786, 3788, 3795], "highest_longitudinal_frequency_at_gamma_cm-1": 3798, "frequencies_at_zone_boundary_cm-1": {"q = (1/2, 0, 0)": [13, 13, 30, 30, 34, 34, 37, 37, 44, 44, 53, 53, 58, 58, 59, 59, 73, 73, 74, 74, 76, 76, 84, 84, 93, 93, 111, 111, 131, 131, 133, 133, 167, 167, 179, 179, 181, 181, 196, 196, 206, 206, 221, 221, 235, 235, 252, 252, 300, 300, 303, 303, 309, 309, 312, 312, 321, 321, 322, 322, 404, 404, 431, 431, 458, 458, 462, 462, 464, 464, 467, 467, 474, 474, 476, 476, 526, 526, 527, 527, 531, 531, 538, 538, 546, 546, 548, 548, 552, 552, 555, 555, 561, 561, 565, 565, 571, 571, 578, 578, 580, 580, 606, 606, 732, 732, 734, 734, 806, 806, 812, 812, 822, 822, 825, 825, 871, 871, 909, 909, 1634, 1634, 1638, 1638, 3709, 3709, 3711, 3711, 3787, 3787, 3797, 3797], "q = (0, 1/2, 0)": [17, 17, 24, 24, 25, 25, 48, 48, 48, 48, 54, 54, 56, 56, 68, 68, 77, 77, 78, 78, 82, 82, 83, 83, 92, 92, 106, 106, 123, 123, 135, 135, 169, 169, 174, 174, 184, 184, 186, 186, 213, 213, 214, 214, 244, 244, 247, 247, 300, 300, 302, 302, 309, 309, 313, 313, 320, 320, 323, 323, 405, 405, 413, 413, 458, 458, 461, 461, 466, 466, 466, 466, 474, 474, 477, 477, 534, 534, 534, 534, 536, 536, 537, 537, 548, 548, 549, 549, 555, 555, 558, 558, 562, 562, 571, 571, 574, 574, 579, 579, 589, 589, 592, 592, 732, 732, 734, 734, 812, 812, 816, 816, 820, 820, 831, 831, 872, 872, 901, 901, 1634, 1634, 1638, 1638, 3709, 3709, 3710, 3710, 3786, 3786, 3791, 3791], "q = (0, 1/2, 1/2)": [22, 22, 32, 32, 37, 37, 42, 42, 50, 50, 54, 54, 59, 59, 65, 65, 69, 69, 78, 78, 80, 80, 83, 83, 92, 92, 101, 101, 125, 125, 130, 130, 172, 172, 172, 172, 184, 184, 186, 186, 205, 205, 219, 219, 245, 245, 245, 245, 301, 301, 303, 303, 307, 307, 312, 312, 319, 319, 324, 324, 414, 414, 418, 418, 457, 457, 461, 461, 464, 464, 466, 466, 474, 474, 475, 475, 526, 526, 529, 529, 535, 535, 549, 549, 551, 551, 552, 552, 555, 555, 556, 556, 556, 556, 559, 559, 561, 561, 568, 568, 589, 589, 601, 601, 732, 732, 733, 733, 803, 803, 812, 812, 819, 819, 857, 857, 868, 868, 902, 902, 1635, 1635, 1640, 1640, 3709, 3709, 3713, 3713, 3787, 3787, 3788, 3788], "q = (1/2, 1/2, 1/2)": [26, 26, 37, 37, 37, 37, 40, 40, 48, 48, 56, 56, 62, 62, 67, 67, 68, 68, 74, 74, 84, 84, 85, 85, 92, 92, 98, 98, 128, 128, 129, 129, 171, 171, 172, 172, 184, 184, 187, 187, 208, 208, 214, 214, 245, 245, 245, 245, 302, 302, 302, 302, 308, 308, 310, 310, 319, 319, 323, 323, 414, 414, 420, 420, 458, 458, 461, 461, 464, 464, 466, 466, 474, 474, 475, 475, 526, 526, 530, 530, 534, 534, 549, 549, 550, 550, 551, 551, 554, 554, 555, 555, 558, 558, 560, 560, 564, 564, 575, 575, 579, 579, 598, 598, 732, 732, 733, 733, 806, 806, 816, 816, 831, 831, 847, 847, 882, 882, 884, 884, 1637, 1637, 1638, 1638, 3711, 3711, 3711, 3711, 3788, 3788, 3788, 3788], "q = (0, 0, 1/2)": [27, 27, 30, 30, 41, 41, 43, 43, 50, 50, 56, 56, 58, 58, 61, 61, 64, 64, 72, 72, 76, 76, 84, 84, 92, 92, 114, 114, 126, 126, 130, 130, 166, 166, 177, 177, 182, 182, 190, 190, 197, 197, 227, 227, 235, 235, 256, 256, 301, 301, 303, 303, 307, 307, 312, 312, 320, 320, 322, 322, 411, 411, 424, 424, 458, 458, 461, 461, 465, 465, 466, 466, 474, 474, 475, 475, 520, 520, 527, 527, 528, 528, 534, 534, 549, 549, 550, 550, 553, 553, 554, 554, 556, 556, 562, 562, 569, 569, 575, 575, 577, 577, 602, 602, 732, 732, 733, 733, 812, 812, 823, 823, 851, 851, 851, 851, 860, 860, 876, 876, 1636, 1636, 1641, 1641, 3709, 3709, 3714, 3714, 3786, 3786, 3789, 3789], "q = (1/2, 1/2, 0)": [32, 32, 32, 32, 44, 44, 44, 44, 46, 46, 46, 46, 62, 62, 62, 62, 76, 76, 76, 76, 82, 82, 82, 82, 95, 95, 95, 95, 130, 130, 130, 130, 173, 173, 173, 173, 186, 186, 186, 186, 213, 213, 213, 213, 245, 245, 245, 245, 301, 301, 301, 301, 311, 311, 311, 311, 322, 322, 322, 322, 410, 410, 410, 410, 459, 459, 459, 459, 466, 466, 466, 466, 475, 475, 475, 475, 533, 533, 533, 533, 536, 536, 536, 536, 549, 549, 549, 549, 556, 556, 556, 556, 569, 569, 569, 569, 578, 578, 578, 578, 586, 586, 586, 586, 733, 733, 733, 733, 817, 817, 817, 817, 831, 831, 831, 831, 879, 879, 879, 879, 1636, 1636, 1636, 1636, 3710, 3710, 3710, 3710, 3789, 3789, 3789, 3789], "q = (1/2, 0, 1/2)": [35, 35, 37, 37, 41, 41, 46, 46, 49, 49, 52, 52, 53, 53, 61, 61, 62, 62, 67, 67, 80, 80, 81, 81, 101, 101, 111, 111, 127, 127, 130, 130, 164, 164, 177, 177, 181, 181, 191, 191, 200, 200, 223, 223, 235, 235, 255, 255, 302, 302, 302, 302, 310, 310, 310, 310, 320, 320, 322, 322, 411, 411, 427, 427, 459, 459, 459, 459, 465, 465, 466, 466, 474, 474, 475, 475, 521, 521, 523, 523, 532, 532, 533, 533, 549, 549, 549, 549, 553, 553, 554, 554, 557, 557, 561, 561, 569, 569, 576, 576, 580, 580, 597, 597, 732, 732, 733, 733, 830, 830, 831, 831, 840, 840, 842, 842, 867, 867, 868, 868, 1637, 1637, 1638, 1638, 3710, 3710, 3712, 3712, 3787, 3787, 3790, 3790]}, "dispersion_cm-1": {"(ζ, 0, 0)": {"ζ = 0": [-12, 0, 0, 0, 18, 31, 39, 41, 45, 48, 53, 54, 55, 56, 62, 63, 65, "…", 3712, 3785, 3788, 3795, 3798], "ζ = 1/4*": [4, 14, 14, 23, 25, 28, 41, 43, 45, 45, 51, 54, 55, 56, 61, "…", 3712, 3786, 3788, 3795, 3798], "ζ = 1/2": [13, 13, 30, 30, 34, 34, 37, 37, 44, 44, 53, 53, 58, 58, 59, 59, 73, 73, 74, 74, 76, 76, 84, 84, 93, 93, 111, 111, 131, 131, "…", 1638, 1638, 3709, 3709, 3711, 3711, 3787, 3787, 3797, 3797]}, "(0, ζ, 0)": {"ζ = 0": [-12, 0, 0, 0, 22, 31, 39, 41, 45, 48, 53, 54, 55, 55, 56, 65, 72, 72, "…", 3712, 3785, 3786, 3788, 3795], "ζ = 1/4*": [6, 11, 16, 21, 28, 30, 39, 43, 48, 51, 51, 53, 54, 59, 62, "…", 3712, 3785, 3786, 3789, 3793], "ζ = 1/2": [17, 17, 24, 24, 25, 25, 48, 48, 48, 48, 54, 54, 56, 56, 68, 68, 77, 77, 78, 78, 82, 82, 83, 83, 92, 92, 106, 106, 123, 123, "…", 1638, 1638, 3709, 3709, 3710, 3710, 3785, 3785, 3791, 3791]}, "(0, 0, ζ)": {"ζ = 0": [-12, 0, 0, 0, 18, 31, 39, 44, 45, 48, 53, 54, 55, 55, 56, 62, 65, 72, "…", 3714, 3785, 3786, 3788, 3795], "ζ = 1/4*": [7, 13, 19, 30, 31, 34, 40, 45, 45, 50, 50, 54, 54, 59, 62, 63, "…", 3714, 3786, 3787, 3788, 3792], "ζ = 1/2": [27, 27, 30, 30, 41, 41, 43, 43, 50, 50, 56, 56, 58, 58, 61, 61, 64, 64, 72, 72, 76, 76, 83, 83, 92, 92, 114, 114, 126, 126, "…", 1641, 1641, 3709, 3709, 3714, 3714, 3786, 3786, 3789, 3789]}}, "density_of_states": {"bin_width_cm-1": 200, "percent_of_modes": [31, 15, 33, 4, 9, 0, 0, 0, 3, 0, 0, 0, 0, 0, 0, 0, 0, 0, 6], "percent_imaginary": "<0.1"}, "mean_frequency_cm-1": null, "zero_point_energy_meV_per_atom": null, "vibrational_entropy_J_per_K_mol_atoms": null, "isochoric_heat_capacity_J_per_K_mol_atoms": null}, "structure": {"cell": {"a": 10.398, "b": 7.873, "c": 6.044}, "sites": [["Na", "4d", 0.2289, 0.25, 0.25], ["H", "8e", 0.1764, 0.5105, 0.9276], ["P", "4a", 0, 0, 0], ["O", "4c", 0.25, 0, 0.4757], ["F", "8e", -0.0014, 0.5472, 0.7602], ["F", "8e", 0.0987, 0.6544, 0.4553], ["F", "8e", 0.1204, 0.1267, 0.9588]], "relaxed_in": "r²SCAN", "starting_structure": "a measured one from the Crystallography Open Database"}, "ground_state": {"method": "r²SCAN", "program": "our DFT code", "energy_above_hull_meV_per_atom": 7, "magnetic_order": "none"}, "notes_on_the_results": {"notes": ["The force constants are from frozen waves at 8 distinct wavevectors, on a superlattice that is at least 12 Å across. One more wave was calculated, where the interpolation was imaginary.", "It isn't settled whether any mode is imaginary. The lowest calculated mode is 12i cm⁻¹ at Γ. That mode's stiffness is within the calculation's noise of zero. It has 100% of its kinetic energy on F. F moves furthest.", "The sums over the modes don't count as values, since they need every mode to be real, which is in doubt. With every imaginary mode taken as a real one of the same size, the sums over the zone give a mean frequency of 619 cm⁻¹, a zero-point energy of 115.0 meV per atom, and at 298 K an entropy of 21.1 and a heat capacity of 16.7 J/(K·mol of atoms). The lowest gap in the spectrum runs from 137 to 161 cm⁻¹.", "The dispersion's lines are in the reciprocal axes of the conventional cell, and run from Γ up to the wave that doubles the primitive cell. A point with * is interpolated, which is least sure for the lowest branches, and can make a real mode imaginary. At ζ = 0 the longitudinal modes have their shift for that direction. Here the interpolation may well make the lowest modes too soft. Only the lowest and the highest modes are listed, and … stands for the rest."]}, "run_times": {"this_property": ["Our DFT code, r²SCAN single point (44 atoms, 32 k-points): 37 s on 4 vCPUs (AMD EPYC).", "Our DFT code, r²SCAN single point, 176 runs: from 14 s (44 atoms, 32 k-points) to 7.3 min (352 atoms, 9 k-points) on 16 vCPUs, summing to 3.0 h.", "Our DFT code, r²SCAN DFPT permittivity and Born charges with their ground state (44 atoms, 24 k-points, further k-points of its own for the field's response): 23 s on 16 vCPUs (AMD EPYC).", "phonopy, phonon spectrum and thermal properties from given force constants (44 atoms): 12 s on 4 vCPUs (AMD EPYC).", "phonopy, phonon density of states from given force constants (44 atoms): 4 s on 4 vCPUs (AMD EPYC).", "phonopy, phonon dispersion from given force constants (44 atoms): 2 s on 4 vCPUs (AMD EPYC).", "Together these used 48 vCPU-hours."]}}